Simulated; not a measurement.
{"formula": "PdSe", "space_group": "P4_2/mbc", "property": "point defect", "of": {"defect": "interstitial H"}, "method": {"name": "HSE06 supercell at one k-point, with the atoms held where r²SCAN left them after a search in PBEsol, and corrected for its size", "program": "VASP 6.6.1, with our DFT code for the band gap and the permittivities, and pydefect 0.10.1 for the correction", "known_error": "Hydrogen's levels were 0.09 eV from measured ones on average in eight semiconductors."}, "notes": ["Charges from +1 to −1 were calculated, in a supercell of 96 atoms whose images lie 13.7 Å apart. There, at one mean-value k-point, away from Γ, VASP relaxed 13 defect structures with PBEsol, and then, with r²SCAN, the best at each charge that the defect held. A relaxation stops, often at its first step in the second functional, once it is predicted to gain under 4 meV more in the first or 8 meV in the second, and that gain is counted. One that runs out of steps may have up to 50 meV left. The size correction (after Kumagai and Oba) uses a static permittivity of 20 to 21 by axis, from our DFT code's perturbation theory with r²SCAN. That functional gives this crystal a direct gap of only 0.50 eV, so the permittivity is a rough one, from a coarse k-mesh that avoids the points of high symmetry.", "Only its likeliest places were calculated, so a lower one may have been missed. Only the nearest neighbours are listed, so longer bonds may be left out."], "caution": "Some of these results are doubtful; see the notes after them.", "structure": {"cell": {"a": 11.688, "c": 7.057}, "sites": [["Pd", "8g", 0.1128, 0.6128, 0.25], ["Pd", "8h", 0.0448, 0.1303, 0], ["Pd", "8h", 0.2314, 0.3578, 0], ["Se", "8g", 0.4036, 0.9036, 0.25], ["Se", "16i", 0.1103, 0.823, 0.2245]], "relaxed_in": "r²SCAN", "starting_structure": "a measured one from the Crystallography Open Database"}, "values": {"host_band_gap_eV": 0.92, "stable_charges": [1, 0], "transition_levels": [{"charges": "+1/0", "above_valence_band_eV": null, "below_conduction_band_eV": null}]}, "ground_state": {"method": "r²SCAN", "program": "our DFT code", "energy_above_hull_meV_per_atom": 0, "magnetic_order": "none"}, "notes_on_the_results": {"notes": ["VASP then ran HSE06 on two of the defect's structures and on the perfect cell, with the atoms held. Those are the states that were stable in r²SCAN or might become so, and the hybrid hasn't tested any other charge. The valence-band top is the perfect cell's highest level, moved by r²SCAN's step from its k-point to the true top, and the gap of 0.9 eV is HSE06's by our DFT code.", "A carrier is widely spread in the hybrid. In so small a cell its exchange with itself and the size correction then make its level too deep, so that isn't settled.", "As the Fermi level rises through the gap, the defect's charge goes from +1 to 0. (+1/0) isn't settled, and came out 0.82 eV above the valence-band top and 0.10 eV below the conduction-band bottom. No negative state was found to be stable in the gap.", "Counting from the valence-band top, the study from r²SCAN's energies, in the same gap, has (+1/0) shallow, about 0.011 eV from the conduction-band bottom by a hydrogen-like model.", "At a charge of +1, it has 2 Pd at 1.69 Å. At a charge of 0, with one unpaired electron and 37% of the atoms' spin on six Pd, it has 2 Pd at 1.70 Å.", "At a charge of 0 a carrier has a wide orbital, which in so small a cell gains up to 0.07 eV too much by exchange with itself, so it may be bound that much less.", "Another form of this crystal is 1 meV per atom lower, so this one may be unstable to a distortion that this supercell can't hold.", "The remaining notes are on the crystal's structure and ground state.", "In r²SCAN, a gap as narrow as this crystal's is often half the real one, or less."]}, "run_times": {"this_property": ["Our DFT code, r²SCAN single point (48 atoms, 12 k-points): 3.4 min on 4 vCPUs (AMD EPYC 7R43).", "Our DFT code, HSE06 single point with band energies (48 atoms, 4 k-points, bands at 6 k-points): 9.0 min on 32 vCPUs (AMD EPYC).", "Our DFT code, HSE06 single point (48 atoms, 4 k-points): 3.1 min on 32 vCPUs (AMD EPYC).", "Our DFT code, r²SCAN single point with band energies (48 atoms, 36 k-points, bands at 4 k-points): 2.7 min on 4 vCPUs (Intel Xeon Platinum 8259CL).", "Our DFT code, r²SCAN DFPT permittivity and Born charges with their ground state (48 atoms, 8 k-points): 33 min on 16 vCPUs (AMD EPYC).", "Our DFT code, r²SCAN DFPT Γ-point phonons with their ground state (48 atoms, 8 k-points): 13 min on one H100 GPU.", "pydefect, finite-size charge corrections, 14 runs: 2 to 3 s each on 4 vCPUs (AMD EPYC), summing to 35 s.", "Its runs, timed or not, include those on the perfect crystal, and the semilocal search for the defect's structures."]}}